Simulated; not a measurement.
{"formula": "CaAgZn5", "space_group": "Pnma", "property": "relaxed structure and formation energy", "method": {"name": "r²SCAN", "program": "dft", "known_error": "On alloys and other crystals with few anions or none in our tests, it missed measured formation enthalpies by 0.05 eV per atom and volumes by 1.5% on average. Its competing phases and elements may have used any of our builds. Put on one zero, their energies agreed within 0.13 meV per atom in nine of ten, but about one magnetic run in fifty ended in another state."}, "notes": ["A learned potential took the relaxation's first steps, and DFT finished it. No distortion of lower symmetry was looked for, except any that an order of spins or orbitals brings, so the crystal may be unstable against one.", "The hull is built from a list of measured and predicted phases of these elements, in the same method. Most of those were relaxed by a learned potential and then loosely by DFT, which in a few left the potential's cell as it was.", "In our tests the cohesive energies of 22 transition metals missed by 0.4 eV per atom on average, and a compound carries its elements' errors in proportion.", "The states at the Fermi level are averaged over about 0.1 eV.", "A label such as Zn1 counts that element's sites, in the structure's order.", "The formation energy is relative to fcc Ca, fcc Ag and hcp Zn.", "Our list of phases has no other structure of this formula, so none was compared."], "structure": {"cell": {"a": 8.378, "b": 5.166, "c": 10.777}, "sites": [["Ca", "4c", 0.2388, 0.25, 0.0626], ["Ag", "4c", 0.3622, 0.25, 0.3624], ["Zn", "4c", 0.0898, 0.25, 0.5172], ["Zn", "4c", 0.1889, 0.25, 0.7505], ["Zn", "4c", 0.443, 0.25, 0.6016], ["Zn", "8d", 0.063, 0.0078, 0.3124]], "relaxed_in": "r²SCAN", "before_relaxation": {"source": "a guess, made by putting other elements into another crystal's structure, and relaxing or resizing it with learned potentials", "space_group": "Pnma", "cell": {"a": 8.426, "b": 5.157, "c": 10.738}, "sites": [["Ca", "4c", 0.2382, 0.25, 0.0642], ["Ag", "4c", 0.3618, 0.25, 0.3624], ["Zn", "4c", 0.0872, 0.25, 0.5172], ["Zn", "4c", 0.1915, 0.25, 0.7483], ["Zn", "4c", 0.4479, 0.25, 0.5997], ["Zn", "8d", 0.0631, 0.008, 0.3115]]}}, "values": {"formation_energy_eV_per_atom": -0.246, "energy_above_hull_meV_per_atom": 0, "cohesive_energy_eV_per_atom": 2.0, "band_gap_eV": 0.0, "states_at_fermi_level_per_eV_per_atom": 0.22, "unenhanced_sommerfeld_coefficient_mJ_per_K2_per_mol_of_atoms": 0.52, "density_g_per_cm3": 6.76, "volume_Å3_per_atom": 16.66, "magnetic_order": "none", "dimensions_of_bonding": 3, "is_polar": false, "nearest_neighbours_Å": {"Zn–Zn": 2.5, "Ag–Zn": 2.67, "Ca–Zn": 3.0}, "neighbours": {"Ca": "15 Zn at 3.00 to 3.44 Å and 4 Ag (1 at 3.26, 1 at 3.39 and 2 at 3.47 Å)", "Ag": "10 Zn at 2.67 to 3.08 Å and 4 Ca (1 at 3.26, 1 at 3.39 and 2 at 3.47 Å)", "Zn1": "8 Zn (5 at 2.55 to 2.65 and 3 at 3.01 to 3.10 Å), 1 Ag at 2.83 Å and 3 Ca (2 at 3.00 and 1 at 3.06 Å)", "Zn2": "7 Zn at 2.56 to 2.67 Å, 2 Ag at 2.88 Å and 3 Ca (2 at 3.34 and 1 at 3.39 Å) [icosahedron]", "Zn3": "5 Zn (4 at 2.60 to 2.67 and 1 at 3.10 Å), 3 Ag (1 at 2.67 and 2 at 3.08 Å) and 3 Ca (2 at 3.03 and 1 at 3.05 Å)", "Zn4": "7 Zn at 2.50 to 2.66 Å, 2 Ag at 2.82 and 2.85 Å and 3 Ca (1 at 3.28, 1 at 3.31 and 1 at 3.44 Å) [icosahedron]"}, "lowest_mixture_of_other_formulas": [{"formula": "CaAg2Zn3", "space_group": "P6/mmm", "share_of_atoms": 0.429, "formation_energy_eV_per_atom": -0.238, "structure_is_from": "Alexandria"}, {"formula": "CaZn5", "space_group": "P6/mmm", "share_of_atoms": 0.318, "formation_energy_eV_per_atom": -0.263, "structure_is_from": "the Materials Project"}, {"formula": "Ca4Zn51", "space_group": "R-3", "share_of_atoms": 0.254, "formation_energy_eV_per_atom": -0.196, "structure_is_from": "the Materials Project"}], "energy_above_that_mixture_meV_per_atom": -10}, "notes_on_the_results": {"notes": ["The relaxed crystal is itself among the listed phases, one built by analogy with a form of CaMgZn₅.", "No lower state came from starting with parallel spins."]}, "run_times": {"relaxation_and_ground_state": ["The learned potential PET-MAD, first guess at the structure, which DFT may not use (28 atoms): 20 s on 4 vCPUs (Intel Xeon).", "r²SCAN single point (28 atoms, 24 k-points, spin-polarised): 34 s on 4 vCPUs (Intel Xeon).", "r²SCAN single point, 4 runs (28 atoms): from 14 s (90 k-points, light settings) to 30 s (200 k-points) on 16 vCPUs, summing to 1.7 min.", "r²SCAN relaxation (28 atoms, 90 k-points, 5 steps): 28 s on 16 vCPUs (Intel Xeon).", "r²SCAN single point with band energies (28 atoms, 96 k-points, bands at 116 k-points): 78 s on 16 vCPUs (Intel Xeon).", "Together these used 59 vCPU-minutes."]}}